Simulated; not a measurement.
{"formula": "Mg6Ir", "space_group": "Cmcm", "property": "surface energy and work function", "of": {"face": "(1 1 1)", "termination": "Mg, with Mg at 0.11 Å, Mg at 0.35 Å, Mg at 0.50 Å and Ir at 0.63 Å beneath it as cut"}, "method": {"name": "r²SCAN on a slab", "program": "dft", "known_error": "In our r²SCAN tests, work functions were 0.2 eV too low on average and up to 0.7 (37 faces of 16 crystals), and five elements' mean surface energies within 21% of measurement; compounds' are untested."}, "notes": ["The surface stress is rough: in our test on one face of a metal, it went from 0.8 to 1.9 N/m with the mesh and the thickness.", "The cut breaks 33.5 Mg–Mg (2.88 to 3.53 Å) and 6.7 Mg–Ir (2.71 to 2.82 Å) bonds per nm², for the two new faces together.", "The slab is bare and stoichiometric. A learned potential (PET-OMat) chose its cut and starting positions, from which r²SCAN relaxed it. A reconstruction may have been missed, and no other thickness was tried.", "The values leave out spin–orbit coupling."], "structure": {"cell": {"a": 8.399, "b": 7.372, "c": 9.133}, "sites": [["Mg", "8e", 0.1717, 0, 0], ["Mg", "8f", 0, 0.3333, 0.0862], ["Mg", "8g", 0.1852, 0.7131, 0.25], ["Ir", "4c", 0, 0.0318, 0.25]], "relaxed_in": "r²SCAN", "starting_structure": "a calculated one from the Alexandria database", "slab": {"atoms": 42, "thickness_A": 14.2, "surface_cell": {"a": 5.59, "b": 10.71, "gamma": 86.1}}}, "values": {"surface_energy_J_per_m2": 0.93, "work_function_eV": 3.74, "tensile_surface_stress_averaged_over_directions_N_per_m": 0.5, "outer_atoms_move_out_from_slab_middle_A": {"Mg": -0.14}}, "ground_state": {"method": "r²SCAN", "program": "dft", "energy_above_hull_meV_per_atom": 42, "magnetic_order": "none"}, "run_times": {"this_property": ["The learned potential PET-OMat, first guess at the structure, which DFT may not use (14 atoms): 14 s on 4 vCPUs (AMD EPYC).", "The learned potential PET-OMat, screening and relaxations of candidate slabs, 4 runs (at most 112 atoms): from 47 s (1 face) to 4.7 min (12 faces) on 16 vCPUs (AMD EPYC), summing to 7.5 min.", "r²SCAN relaxation in a fixed cell, 2 runs (28 atoms, 28 k-points, cell with vacuum): 4 s (4 steps) and 4 s (5 steps) on one H100 GPU.", "r²SCAN relaxation in a fixed cell, 3 runs (cell with vacuum, 4 steps): from 17 s (28 atoms, 49 k-points) to 2.3 min (42 atoms, 28 k-points) on 16 vCPUs, summing to 3.0 min.", "r²SCAN single point, 5 runs: from 9 s (14 atoms, 800 k-points) to 54 s (28 atoms, 60 k-points, cell with vacuum) on 16 vCPUs, summing to 2.4 min.", "r²SCAN single point, 2 runs (14 atoms): 2.8 min (840 k-points) and 2.8 min (720 k-points) on 4 vCPUs (Intel Xeon).", "r²SCAN single point (42 atoms, 60 k-points, cell with vacuum): 5 s on one H100 GPU.", "Together these used 3.8 vCPU-hours and 12 s of an H100.", "These runs were for 5 cuts of its faces together."]}}